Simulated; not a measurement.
{"formula": "Sr4Ta2O9", "space_group": "P6_3/m", "property": "point defect", "of": {"defect": "Ta on Sr's site", "site": ["Sr", "2b", 0, 0, 0]}, "method": {"name": "HSE06 supercell at one k-point, with the atoms held where r²SCAN left them after a search in PBEsol, and corrected for its size", "program": "VASP 6.6.1, with our DFT code for the band gap and the permittivities, and pydefect 0.10.1 for the correction"}, "notes": ["Each charge's spin was chosen at a k-point that splits degenerate levels, and in PBEsol unless another came close there, so a higher one may be the true one. Only the nearest neighbours are listed, so longer bonds may be left out.", "The remaining notes are on the crystal's structure and ground state.", "In a wide-gap oxide of Ti, V, Nb, Ta, Mo or W, the gap in r²SCAN is typically 0 to 15% below the measured edge of absorption, by our tests."], "caution": "Some of these results are doubtful; see the notes after them.", "values": {"host_band_gap_eV": 5.89, "stable_charges": [3, 2, 1, -1, -3], "further_charges_may_be_stable": true, "transition_levels": [{"charges": "+3/+2", "above_valence_band_eV": 4.17, "below_conduction_band_eV": 1.72}, {"charges": "+2/+1", "above_valence_band_eV": 4.54, "below_conduction_band_eV": 1.35}, {"charges": "+1/-1", "above_valence_band_eV": 4.99, "below_conduction_band_eV": 0.9}, {"charges": "-1/-3", "above_valence_band_eV": 5.54, "below_conduction_band_eV": 0.35}]}, "structure": {"cell": {"a": 5.885, "c": 15.69}, "sites": [["Sr", "2a", 0, 0, 0.25], ["Sr", "2b", 0, 0, 0], ["Sr", "4f", "1/3", "2/3", 0.1375], ["Ta", "4f", "1/3", "2/3", 0.6548], ["O", "6h", 0.4495, 0.04, 0.25], ["O", "12i", 0.0823, 0.3506, 0.6029]], "relaxed_in": "r²SCAN", "starting_structure": "a calculated one from the Alexandria database"}, "ground_state": {"method": "r²SCAN", "program": "our DFT code", "energy_above_hull_meV_per_atom": 7, "magnetic_order": "none"}, "notes_on_the_results": {"notes": ["From another starting structure this defect rearranged the whole cell, so a lower form exists, its energies are upper limits, and its levels may be wrong.", "Charges from +3 to −3 were calculated, in a supercell of 90 atoms whose images lie 10.2 Å apart. There, at one mean-value k-point, away from Γ, VASP relaxed 33 defect structures with PBEsol, and then, with r²SCAN, the best at each charge that the defect held. A relaxation stops, often at its first step in the second functional, once it is predicted to gain under 4 meV more in the first or 8 meV in the second, and that gain is counted. One that runs out of steps may have up to 50 meV left. The size correction (after Kumagai and Oba) uses a static permittivity of 15 to 24 by axis. Of two sites it is on the one that is lowest at a charge of +3, by 2.13 eV in PBEsol. Its other charges were started only there, and on another site its levels may differ.", "VASP then ran HSE06 on seven of the defect's structures and on the perfect cell, with the atoms held. Those are the states that were stable in r²SCAN or might become so, with any other spin that lay lowest in PBEsol but that neither of the two could hold, and the hybrid hasn't tested any other charge. The valence-band top is the perfect cell's highest level, moved by r²SCAN's step from its k-point to the true top, and the gap of 5.9 eV is HSE06's by our DFT code. These values leave out spin–orbit coupling, which narrows the ground state's gap by 0.03 eV.", "As the Fermi level rises through the gap, the defect's charge goes from +3 to +2, then +1, then −1, then −3. (+3/+2) lies 4.17 eV above the valence-band top and 1.72 eV below the conduction-band bottom. (+2/+1) lies 4.54 eV above the valence-band top and 1.35 eV below the conduction-band bottom. (+1/−1) lies 4.99 eV above the valence-band top and 0.90 eV below the conduction-band bottom. It takes more than one electron at once, but there the charge 0 lies 0.07 eV higher, so near that a negative U isn't shown. (−1/−3) lies 5.54 eV above the valence-band top and 0.35 eV below the conduction-band bottom. It takes more than one electron at once (negative U), and there the charge −2 lies 0.42 eV higher.", "Counting from the valence-band top, the study from r²SCAN's energies, in the same gap, has (+3/+2) at 4.21 eV; (+2/+1) at 4.50 eV; (+1/0) at 4.87 eV; (0/−1) at 4.98 eV; (−1/−3) at 5.46 eV.", "At a charge of +3, it has 6 O at 2.04 Å, where Sr had 6 O at 2.47 Å. At a charge of +2, with one unpaired electron and 77% of the atoms' spin on one Ta, it has 6 O at 2.06 to 2.11 Å, where Sr had 6 O at 2.47 Å. At a charge of +1, with two unpaired electrons and 72% of the atoms' spin on one Ta, it has 6 O at 2.14 to 2.17 Å, where Sr had 6 O at 2.47 Å. At a charge of −1, it has 4 O at 1.90 to 2.21 Å, where Sr had 6 O at 2.47 Å (of which 2 O are now 3.15 to 3.30 Å away), and lies 1.0 Å off the site, and one Sr atom has moved 1.4 Å towards the defect's site. At a charge of −3, with two unpaired electrons and 69% of the atoms' spin on one Ta, it has 6 O at 2.08 to 2.19 Å, where Sr had 6 O at 2.47 Å.", "It didn't settle on every site, so a lower one may have been missed. Where Ta has a partly filled d or f shell, its levels are less sure, since its structures and spins come from semilocal functionals, and a hybrid too can misplace such a shell.", "In the study in r²SCAN, the last electron at a charge of −3 is bound hardly more deeply, if at all, than one that traps itself in the perfect crystal, which gains 0.85 eV with its self-interaction avoided. So it may belong or pass to the host, and that charge may not be stable. In such a compound of Ta, HSE06's gap may be too wide as well as too narrow, and the levels' depths err with it.", "The remaining notes are on the crystal's structure and ground state.", "The crystal lies 7 meV per atom above another structure of this formula, one from Alexandria in space group P2_1/c."], "on_the_method": {"known_error": "This sort of defect wasn't checked systematically, but donors' levels deeper than 0.1 eV were 0.3 eV from measured ones on average, and anion vacancies' 0.5 eV."}}, "run_times": {"this_property": ["Our DFT code, HSE06 single point with band energies (30 atoms, 32 k-points, bands at 2 k-points): 2.7 min on 16 vCPUs (AMD EPYC).", "Our DFT code, r²SCAN single point with band energies (30 atoms, 50 k-points, bands at 4 k-points): 17 s on 4 vCPUs (AMD EPYC).", "Our DFT code, r²SCAN DFPT Γ-point phonons, permittivity and Born charges with their ground state (30 atoms, 32 k-points, further k-points of its own for the field's response): 62 s on 16 vCPUs (AMD EPYC).", "pydefect, finite-size charge corrections, 44 runs: 2 to 3 s each on 4 vCPUs, summing to 1.9 min.", "Its runs, timed or not, include those on the perfect crystal, and the semilocal search for the defect's structures."]}}